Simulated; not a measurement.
{"material": "amorphous SiO₂/largely crystalline HfO₂ with an oxide layer of 50% Tb and 50% Ti", "family": "dipole layers between amorphous silica and largely crystalline hafnia", "design": {"dopant": "Tb", "codopant": "Ti", "share": 50}, "added_cations_1e14_per_cm2": {"Tb": 3.63, "Ti": 3.63}, "method": "Learned potentials made this structure. NEP89 quenched the two films, and PET-MAD relaxed them, and then, with every mass set to 25 u, melted the middle of the stack at 5000 K, held it at 3200 K for 4.5 ps, cooled it to 1400 K in 9 ps and then to 100 K, and relaxed it. r²SCAN in our DFT code at 500 eV (PAW, Γ point, dipole correction) then relaxed it for up to 12 steps, towards 0.12 eV/Å. Atoms tagged 0 stayed where the potentials put them, and those tagged 2 moved as one body. The undoped stacks' and crystalline oxides' values were calculated beforehand in our DFT code, with the same PAW files. A threshold shift is the vacuum step of a blank, which is the same stack with a layer of HfO₂, less this stack's. The learned potential is poor for open 4f shells, so it melted Y in place of Tb, and only the DFT relaxation tells the two apart. There Tb is trivalent, with its 4f electrons held in the core, so their levels are left out of the gap.", "check_against_measurements": "This method missed its check: for six elements, differences between mean shifts were 0.32 V off, where 0.25 was allowed and predicting no change gives 0.44. That supports a large change's direction, and not its size. The other quantities are unchecked. No measured shift was compared for Tb. Measured with Ti alone, in other stacks: about +0.25 V for 1 nm of its oxide (Maeng et al., Applied Physics Letters 96, 082905, 2010).", "limits": "There is no silicon channel, gate metal or fixed charge, and the layer was put at the interface by hand. The potentials have no explicit long-range electrostatics. PET-MAD's energies favour large dipoles more than r²SCAN's do, so it probably exaggerates differences between layers. The slab's free faces can set its gap. The melt's height is fixed by an assumed volume for each oxide, which the added thickness mostly repeats.", "note": "This is one small glass. Its step scatters from glass to glass by 0.6 to 1.2 V, depending on the layer, so only the mean of many is a prediction. A state's shares are as our DFT code divides it among the atoms, and another division would give other shares.", "caution": "Some of these results are doubtful; see the notes after them.", "zero_of_the_shifts": "The blank only adds HfO₂ to HfO₂, which should shift nothing, yet its vacuum step lies 0.26 ± 0.05 V from that of the stack with no layer, for an unknown cause. So the zero of these shifts is unsure by about that much, and those from the blank were mostly more negative than the measured ones. This layer's mean shift is negative from the blank and positive from the stack with no layer, so the calculation doesn't show which way it moves a threshold.", "threshold_shift_of_all_cells_V": {"mean": -0.234, "standard_error": 0.068, "cells": 128, "mean_from_the_stack_with_no_layer": 0.031}, "r2SCAN": {"vacuum_step_hafnia_less_silica_eV": 0.033, "slab_gap_eV": 3.015, "highest_filled_state_shares": {"O": 0.95, "Si": 0.0, "Hf": 0.05, "Ti": 0.0, "Tb": 0.0}, "lowest_empty_state_shares": {"O": 0.21, "Si": 0.01, "Hf": 0.01, "Ti": 0.77, "Tb": 0.01}, "threshold_shift_V": -1.456, "largest_force_left_eV_per_angstrom": 0.407, "dopants": {"Tb": {"effective_coordination_number": 5.35, "oxygen_bond_angstrom": 2.272, "share_of_its_oxygens_on_Si": 0.35, "share_of_its_oxygens_on_Hf": 0.45}, "Ti": {"effective_coordination_number": 3.61, "oxygen_bond_angstrom": 1.835, "share_of_its_oxygens_on_Si": 0.33, "share_of_its_oxygens_on_Hf": 0.47}}, "Si_O_Si_bridges": 42, "oxygens_on_one_Si": 12, "O_O_bonds": 0}, "structure_from_the_learned_potentials": {"cell_angstrom": [10.5, 10.5, 29.0], "elements": "O O Si O O O O O O Si Si O Si Si Si O O O Si O O O Si O O O Si Si O O Si O O O Si O Si O O Si O O O O O Si O Si O Si Si O O Si Si Si O O O O O Si O O O O Si Si O O O O Hf Hf O Hf O O Hf O Hf O O Hf Hf O Hf O Hf O O O O O O Hf O O O O O Hf O Hf O O Hf Hf O O Hf O O O O O O O O O Hf O O O O Hf O O Hf Hf Hf O O Hf O Hf Hf O O O O O Hf O Ti Tb O Ti O O O O O O O Ti Ti O O O Tb O O O Tb Tb", "tags": "1000010001111101010001000001111010010001110111011001110010010001001010101112121211112221212222111111221111212121222121221211221211112222222211221111111111111111111111", "positions_angstrom": [[4.971, 5.421, 12.729], [2.27, 1.735, 8.355], [4.449, 5.534, 6.158], [8.019, 7.15, 5.165], [8.524, 3.012, 6.39], [0.869, 2.631, 10.295], [5.318, 6.712, 5.417], [0.569, 9.319, 8.605], [6.514, 10.289, 7.655], [2.359, 2.725, 9.684], [0.654, 7.202, 12.184], [5.604, 8.695, 9.545], [8.813, 0.982, 12.057], [1.086, 10.035, 12.944], [6.81, 8.898, 8.473], [10.052, 3.222, 19.841], [5.598, 1.404, 5.792], [8.31, 9.018, 9.177], [6.651, 0.181, 6.057], [6.735, 7.722, 7.363], [9.37, 0.597, 7.809], [6.333, 8.315, 13.251], [8.494, 4.187, 7.502], [1.124, 5.967, 8.281], [9.398, 8.479, 6.856], [2.342, 7.92, 7.134], [1.857, 1.486, 6.768], [9.816, 2.929, 10.017], [5.285, 4.458, 10.134], [0.848, 6.592, 13.694], [8.552, 3.903, 12.384], [7.057, 4.287, 8.203], [4.898, 0.242, 18.407], [2.818, 5.676, 6.064], [5.484, 4.293, 8.547], [4.327, 4.416, 15.372], [4.62, 2.615, 6.29], [8.17, 0.663, 5.62], [8.886, 5.684, 7.086], [3.942, 8.811, 9.806], [1.33, 8.68, 12.049], [6.06, 5.049, 17.352], [1.88, 10.378, 6.536], [3.234, 7.283, 9.741], [3.434, 1.97, 10.659], [2.114, 5.966, 9.659], [4.791, 5.529, 7.753], [5.935, 5.233, 11.43], [3.967, 9.739, 11.153], [1.972, 9.331, 7.769], [1.638, 6.504, 6.814], [9.335, 4.11, 11.002], [10.107, 0.142, 12.584], [4.677, 4.25, 16.914], [9.27, 1.555, 6.486], [6.573, 7.714, 5.743], [1.23, 6.238, 10.986], [0.367, 1.914, 6.209], [4.869, 4.063, 5.558], [2.193, 0.633, 12.492], [4.868, 2.918, 7.892], [9.285, 6.987, 6.204], [3.149, 9.836, 8.761], [6.775, 6.481, 10.947], [9.59, 3.572, 8.53], [6.321, 9.27, 5.271], [3.622, 0.756, 11.754], [9.541, 9.507, 8.112], [9.035, 1.556, 10.507], [3.066, 2.214, 5.97], [2.643, 4.379, 9.6], [0.346, 6.641, 5.812], [4.641, 4.325, 19.772], [8.232, 4.206, 19.706], [1.123, 5.592, 18.269], [3.0, 0.665, 22.298], [6.781, 0.531, 20.166], [8.25, 9.756, 21.819], [4.655, 9.278, 19.748], [6.499, 7.352, 23.832], [7.801, 9.1, 16.196], [1.222, 0.257, 18.193], [3.179, 7.692, 16.275], [6.501, 1.611, 18.484], [10.0, 5.912, 22.309], [2.996, 4.538, 23.782], [8.253, 3.248, 23.405], [4.715, 7.524, 18.542], [4.751, 8.499, 23.403], [8.381, 8.127, 18.0], [1.251, 7.028, 22.016], [4.748, 1.783, 22.012], [4.75, 7.031, 22.014], [2.998, 9.789, 23.766], [8.13, 2.867, 18.093], [8.289, 9.575, 19.683], [6.344, 7.827, 16.419], [9.909, 0.4, 20.107], [1.473, 2.79, 18.058], [4.3, 9.263, 14.361], [9.998, 7.351, 23.832], [3.0, 5.912, 22.309], [9.001, 4.989, 13.425], [1.397, 4.137, 19.638], [8.038, 0.162, 17.825], [9.873, 5.688, 20.216], [6.499, 5.915, 22.306], [2.958, 1.368, 18.303], [10.004, 2.098, 23.825], [6.343, 3.125, 19.846], [8.25, 8.502, 23.404], [6.806, 10.466, 15.032], [8.255, 4.507, 21.826], [1.254, 1.782, 22.007], [1.245, 9.754, 21.818], [2.963, 0.307, 20.119], [6.502, 9.794, 23.775], [1.026, 8.094, 18.04], [4.755, 9.755, 21.82], [10.005, 4.54, 23.783], [1.149, 9.47, 19.685], [3.0, 2.095, 23.832], [8.303, 5.574, 18.171], [7.188, 3.147, 15.559], [4.746, 4.504, 21.826], [4.749, 3.248, 23.407], [4.791, 2.746, 17.593], [6.5, 4.541, 23.777], [2.752, 6.947, 18.201], [6.618, 6.946, 18.405], [10.002, 6.824, 18.574], [3.188, 2.984, 19.862], [8.248, 7.031, 22.015], [10.002, 0.663, 22.299], [6.5, 2.101, 23.828], [1.25, 8.498, 23.403], [6.5, 0.666, 22.3], [3.002, 7.348, 23.835], [9.999, 9.792, 23.774], [8.251, 1.782, 22.012], [1.33, 9.683, 14.5], [6.588, 8.447, 19.846], [1.253, 3.247, 23.405], [1.25, 4.503, 21.824], [7.697, 4.71, 16.21], [5.091, 6.986, 14.663], [9.928, 8.33, 19.994], [5.874, 10.067, 13.587], [8.648, 2.36, 12.934], [6.45, 5.676, 20.099], [9.547, 7.388, 12.134], [9.48, 5.502, 15.933], [4.85, 1.102, 12.796], [3.676, 5.011, 17.928], [7.523, 10.49, 12.162], [2.87, 9.414, 15.53], [9.634, 6.428, 14.408], [8.961, 8.092, 14.993], [3.127, 0.364, 16.472], [3.003, 5.626, 20.205], [7.729, 8.243, 11.576], [6.935, 4.02, 12.074], [6.799, 5.56, 14.88], [2.833, 8.321, 19.784], [10.05, 1.718, 18.291], [5.769, 3.58, 13.986]]}, "structure_after_r2SCAN": {"cell_angstrom": [10.5, 10.5, 29.0], "elements": "O O Si O O O O O O Si Si O Si Si Si O O O Si O O O Si O O O Si Si O O Si O O O Si O Si O O Si O O O O O Si O Si O Si Si O O Si Si Si O O O O O Si O O O O Si Si O O O O Hf Hf O Hf O O Hf O Hf O O Hf Hf O Hf O Hf O O O O O O Hf O O O O O Hf O Hf O O Hf Hf O O Hf O O O O O O O O O Hf O O O O Hf O O Hf Hf Hf O O Hf O Hf Hf O O O O O Hf O Ti Tb O Ti O O O O O O O Ti Ti O O O Tb O O O Tb Tb", "tags": "1000010001111101010001000001111010010001110111011001110010010001001010101112121211112221212222111111221111212121222121221211221211112222222211221111111111111111111111", "positions_angstrom": [[4.781, 5.34, 12.496], [2.27, 1.735, 8.355], [4.449, 5.534, 6.158], [8.019, 7.15, 5.165], [8.524, 3.012, 6.39], [0.805, 2.664, 10.268], [5.318, 6.712, 5.417], [0.569, 9.319, 8.605], [6.514, 10.289, 7.655], [2.286, 2.74, 9.646], [0.569, 6.949, 12.048], [5.558, 8.672, 9.49], [8.524, 0.864, 11.791], [0.736, 9.822, 12.578], [6.81, 8.898, 8.473], [9.567, 2.909, 19.329], [5.598, 1.404, 5.792], [8.312, 9.026, 9.151], [6.651, 0.181, 6.057], [6.735, 7.722, 7.363], [9.37, 0.597, 7.809], [5.918, 8.228, 13.084], [8.494, 4.187, 7.502], [1.124, 5.967, 8.281], [9.398, 8.479, 6.856], [2.342, 7.92, 7.134], [1.857, 1.486, 6.768], [9.741, 2.956, 10.037], [5.316, 4.432, 10.118], [0.755, 6.53, 13.617], [8.444, 3.724, 12.498], [7.057, 4.287, 8.203], [4.4, -0.03, 17.915], [2.818, 5.676, 6.064], [5.484, 4.293, 8.547], [3.914, 4.272, 14.86], [4.62, 2.615, 6.29], [8.17, 0.663, 5.62], [8.886, 5.684, 7.086], [3.934, 8.775, 9.774], [1.109, 8.454, 11.758], [5.621, 4.902, 16.735], [1.88, 10.378, 6.536], [3.215, 7.253, 9.718], [3.323, 1.977, 10.647], [2.154, 5.91, 9.613], [4.791, 5.529, 7.753], [5.956, 5.251, 11.391], [3.894, 9.701, 11.138], [1.972, 9.331, 7.769], [1.638, 6.504, 6.814], [9.286, 4.037, 11.148], [9.718, -0.242, 12.113], [4.273, 4.028, 16.399], [9.27, 1.555, 6.486], [6.573, 7.714, 5.743], [1.31, 5.98, 10.977], [0.367, 1.914, 6.209], [4.869, 4.063, 5.558], [1.792, 0.467, 12.115], [4.868, 2.918, 7.892], [9.285, 6.987, 6.204], [3.149, 9.836, 8.761], [6.806, 6.506, 10.99], [9.59, 3.572, 8.53], [6.321, 9.27, 5.271], [3.316, 0.683, 11.634], [9.541, 9.507, 8.112], [8.877, 1.584, 10.34], [3.066, 2.214, 5.97], [2.686, 4.337, 9.481], [0.346, 6.641, 5.812], [4.171, 4.04, 19.279], [7.759, 3.901, 19.191], [0.686, 5.284, 17.796], [2.505, 0.369, 21.786], [6.298, 0.244, 19.649], [7.755, 9.461, 21.308], [4.183, 8.999, 19.263], [6.004, 7.056, 23.321], [7.32, 8.888, 15.767], [0.792, -0.06, 17.656], [2.762, 7.465, 15.891], [6.018, 1.328, 17.97], [9.505, 5.617, 21.798], [2.501, 4.243, 23.271], [7.758, 2.952, 22.894], [4.246, 7.218, 18.12], [4.256, 8.204, 22.892], [7.909, 7.853, 17.489], [0.756, 6.733, 21.505], [4.254, 1.488, 21.501], [4.255, 6.735, 21.503], [2.503, 9.493, 23.254], [7.643, 2.553, 17.587], [7.825, 9.28, 19.197], [5.797, 7.757, 16.053], [9.444, 0.106, 19.589], [0.989, 2.507, 17.553], [3.732, 9.032, 13.973], [9.503, 7.055, 23.32], [2.505, 5.616, 21.798], [8.903, 4.608, 13.746], [0.904, 3.832, 19.149], [7.578, -0.131, 17.316], [9.366, 5.377, 19.678], [6.004, 5.619, 21.795], [2.48, 1.101, 17.835], [9.509, 1.802, 23.314], [5.846, 2.836, 19.326], [7.755, 8.207, 22.892], [6.255, 10.343, 14.802], [7.76, 4.211, 21.315], [0.759, 1.487, 21.496], [0.75, 9.459, 21.307], [2.471, 0.028, 19.624], [6.007, 9.499, 23.264], [0.592, 7.805, 17.55], [4.26, 9.46, 21.308], [9.51, 4.245, 23.272], [0.669, 9.174, 19.187], [2.505, 1.799, 23.321], [7.817, 5.256, 17.642], [6.7, 3.14, 14.945], [4.25, 4.209, 21.315], [4.254, 2.952, 22.896], [4.398, 2.506, 17.008], [6.005, 4.246, 23.266], [2.295, 6.648, 17.789], [6.149, 6.685, 17.94], [9.551, 6.519, 18.008], [2.725, 2.692, 19.33], [7.754, 6.736, 21.503], [9.507, 0.368, 21.788], [6.005, 1.805, 23.317], [0.755, 8.203, 22.892], [6.005, 0.37, 21.789], [2.507, 7.053, 23.324], [9.504, 9.497, 23.263], [7.756, 1.487, 21.501], [0.831, 9.546, 14.155], [6.121, 8.169, 19.368], [0.758, 2.952, 22.894], [0.755, 4.208, 21.312], [7.351, 4.657, 15.644], [4.609, 6.781, 14.39], [9.451, 8.04, 19.467], [5.305, 9.892, 13.395], [8.558, 2.124, 12.833], [5.97, 5.377, 19.582], [9.471, 6.906, 11.959], [9.302, 6.007, 15.856], [4.388, 1.09, 12.797], [3.26, 4.74, 17.429], [7.174, 10.484, 11.882], [2.36, 9.18, 15.201], [9.459, 6.429, 14.17], [8.49, 8.093, 14.272], [2.714, 0.196, 15.959], [2.518, 5.331, 19.697], [7.745, 8.233, 11.918], [6.871, 3.991, 12.09], [6.666, 5.781, 14.539], [2.359, 8.04, 19.34], [9.574, 1.403, 17.766], [5.176, 3.225, 13.462]]}, "notes_on_the_results": {"known_limit": "Where our DFT code holds a lanthanide's 4f shell in the core, it uses pslibrary's PAW files with an added f projector. That projector was set by agreement with VASP, so a repeat in VASP isn't wholly independent. "}, "run_times": ["melt and quench of 2 cells with the learned potential PET-MAD, 64 runs (166 atoms): 2,041 to 7,983 s each on 4 vCPUs (AMD EPYC, Intel Xeon).", "r²SCAN relaxation in our DFT code, 128 runs (166 atoms): 125 to 1,268 s each on 16 vCPUs (AMD EPYC, Intel Xeon).", "HSE06 single point in our DFT code, 4 runs (166 atoms): 578 to 921 s each on 16 vCPUs (AMD EPYC, Intel Xeon)."]}